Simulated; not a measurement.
{"formula": "SrIn2O4", "space_group": "Pnma", "property": "relaxed structure and formation energy", "method": {"name": "r²SCAN", "program": "dft", "known_error": "On oxides and halides in our tests, it missed measured formation enthalpies by 0.07 eV per atom and volumes by 1% on average. Its competing phases and elements may have used one too. Put on one zero, their energies agreed within 0.13 meV per atom in nine of ten, but about one magnetic run in fifty ended in another state."}, "notes": ["A learned potential took the relaxation's first steps, and DFT finished it. No distortion of lower symmetry was looked for, except any that an order of spins or orbitals brings, so the crystal may be unstable against one.", "The hull is built from a list of measured and predicted phases of these elements, in the same method. Most of those were relaxed by a learned potential and then loosely by DFT, which in a few left the potential's cell as it was.", "A label such as In1 counts that element's sites, in the structure's order.", "The formation energy is relative to fcc Sr (ferromagnetic in r²SCAN, unlike the real metal; the moments lower that metal by about 8 meV per Sr atom), tetragonal In and O₂ molecules.", "The gap in r²SCAN is typically 20 to 30% too narrow, by our tests."], "structure": {"cell": {"a": 9.85, "b": 3.276, "c": 11.531}, "sites": [["Sr", "4c", 0.2442, 0.25, 0.1526], ["In", "4c", 0.0695, 0.25, 0.3887], ["In", "4c", 0.0812, 0.25, 0.8939], ["O", "4c", 0.0805, 0.25, 0.5745], ["O", "4c", 0.2933, 0.25, 0.8334], ["O", "4c", 0.3792, 0.25, 0.5211], ["O", "4c", 0.4773, 0.25, 0.2828]], "relaxed_in": "r²SCAN", "before_relaxation": {"source": "a measured one from the Crystallography Open Database", "space_group": "Pnma", "cell": {"a": 9.809, "b": 3.265, "c": 11.449}, "sites": [["Sr", "4c", 0.2447, 0.25, 0.1528], ["In", "4c", 0.0708, 0.25, 0.3889], ["In", "4c", 0.0804, 0.25, 0.8936], ["O", "4c", 0.083, 0.25, 0.571], ["O", "4c", 0.296, 0.25, 0.827], ["O", "4c", 0.379, 0.25, 0.519], ["O", "4c", 0.477, 0.25, 0.278]]}}, "values": {"formation_energy_eV_per_atom": -2.242, "energy_above_hull_meV_per_atom": 0, "cohesive_energy_eV_per_atom": 4.81, "band_gap_eV": 2.59, "gap_is_direct": false, "least_direct_gap_eV": 2.65, "density_g_per_cm3": 6.81, "volume_Å3_per_atom": 13.29, "magnetic_order": "none", "dimensions_of_bonding": 3, "is_polar": false, "nearest_neighbours_Å": {"In–O": 2.15, "Sr–O": 2.54}, "neighbours": {"Sr": "8 O at 2.54 to 2.74 Å", "In1 and In2": "6 O at 2.15 to 2.25 Å [InO₆ octahedron, angles 81 to 105°]", "O1, O2 and O3": "3 In at 2.15 to 2.25 Å and 2 Sr at 2.54 to 2.68 Å", "O4": "3 In (2 at 2.16 and 1 at 2.18 Å) and 2 Sr at 2.73 and 2.74 Å"}, "shortest_distances_of_other_pairs_Å": {"Sr–In": 3.22, "Sr–Sr": 3.28, "In–In": 3.28}, "lowest_mixture_of_other_formulas": [{"formula": "Sr2In2O5", "space_group": "Ima2", "share_of_atoms": 0.643, "formation_energy_eV_per_atom": -2.358, "structure_is_from": "the Materials Project"}, {"formula": "In2O3", "space_group": "Ia-3", "share_of_atoms": 0.357, "formation_energy_eV_per_atom": -1.851, "structure_is_from": "the Materials Project"}], "energy_above_that_mixture_meV_per_atom": -65}, "measured": ["Measured at an unlisted temperature: a = 9.809 Å, b = 3.265 Å and c = 11.449 Å (Zeitschrift für anorganische und allgemeine Chemie, 1973; COD 2002261). The relaxed volume is 1.5% larger. In the measured cell, the relaxed fractional coordinates put every atom within 0.08 Å of its measured place.", "The measured optical gap is 3.8 eV, from a Tauc plot, at an unstated temperature, by diffuse reflectance, on a powder, taken here to be of the form with space group Pnma (Gelin et al., arXiv:2303.03332, 2023).", "Measured: band gap 3.6 eV (tunnel structure).", "Measured: volume 13.10 Å³/atom (diffraction)."], "notes_on_the_results": {"notes": ["Through its 8 O, Sr shares faces with 2 Sr and 2 In, edges with 5 In, and corners with 2 Sr and 8 In. Through its 6 O, In1 shares faces with 2 Sr, edges with 4 In, and corners with 6 Sr and 4 In (In–O–In 119 to 131°). Through its 6 O, In2 shares edges with 5 Sr and 4 In, and corners with 2 Sr and 4 In (In–O–In 119 to 131°).", "Learned potentials relaxed some other structures of this formula and put them higher, and DFT didn't calculate them. The nearest are in space groups Fd-3m and P2_1, and are estimated to lie about 60 and 185 meV per atom higher.", "The relaxed crystal is itself among the listed phases, one from the Materials Project, and the Materials Project or the COD lists a sample in its space group.", "No moments survive from a start with parallel spins.", "The band gap is indirect, from a point near k = (0, 0.19, 0.41) to Γ. The least direct gap lies at Γ. Here k is in the reciprocal axes of the conventional cell."]}, "run_times": {"relaxation_and_ground_state": ["r²SCAN single point (28 atoms, 24 k-points, spin-polarised): 6 s on 16 vCPUs (AMD EPYC).", "r²SCAN single point (28 atoms, 108 k-points): 46 s on 4 vCPUs (Intel Xeon Platinum 8259CL).", "r²SCAN relaxation (28 atoms, 24 k-points, 4 steps): 37 s on 4 vCPUs (Intel Xeon Platinum 8175M).", "r²SCAN single point with band energies (28 atoms, 24 k-points, bands at 71 k-points): 15 s on 16 vCPUs (Intel Xeon).", "r²SCAN single point with band energies, 2 runs (28 atoms, 24 k-points): 19 s (bands at 37 k-points) and 28 s (bands at 10 k-points) on 4 vCPUs.", "Together these used 14 vCPU-minutes."]}}